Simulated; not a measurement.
{"formula": "ScZr5", "space_group": "Cmmm", "property": "Bader charges", "method": {"name": "r²SCAN, with Bader's analysis of the density", "program": "our DFT code", "known_error": "In our tests on over 100 crystals, our DFT code's and VASP's mean charges of an element differed by 0.01 e in the median, and by about 0.3 e at most, in perchlorates, where our DFT code's match a calculation with all the electrons."}, "notes": ["Sites are numbered by element in the order of the structure's list, and are given only where an element's atoms differ by 0.05 e or more.", "A Bader charge is not an oxidation state: in a salt it's usually smaller, and in an alloy it also counts how the atoms share the space.", "Our own script averages the atoms' charges, and gives any maximum of the density on a bond between two like atoms of a non-metal or metalloid to those atoms.", "Electrons between the atoms, as in an electride, count as an atom's unless the density has a maximum there."], "structure": {"cell": {"a": 4.531, "b": 13.693, "c": 4.525}, "sites": [["Sc", "2a", 0, 0, 0], ["Zr", "2c", 0.5, 0, 0.5], ["Zr", "4i", 0, 0.332, 0], ["Zr", "4j", 0, 0.167, 0.5]], "relaxed_in": "r²SCAN", "starting_structure": "a calculated one from the Alexandria database"}, "values": {"mean_charges_e": {"Sc": 1.16, "Zr": -0.22}, "charges_of_unlike_sites_e": {"Zr1": -0.48, "Zr2": -0.18, "Zr3": -0.14}, "mean_basin_volumes_Å3": {"Sc": 13.7, "Zr": 25.3}, "electrons_outside_the_atoms_per_formula_unit": 0.06}, "ground_state": {"method": "r²SCAN", "program": "our DFT code", "energy_above_hull_meV_per_atom": 84, "magnetic_order": "none"}, "notes_on_the_results": {"notes": ["The density has maxima away from the nuclei, whose 0.06 electrons per formula unit belong to no atom.", "The remaining notes are on the crystal's structure and ground state.", "Another structure of this formula, one built by analogy with a form of ScHf₅, in space group P-62m, lies 71 meV per atom below the crystal."]}, "run_times": {"this_property": ["Our DFT code, r²SCAN single point with Bader charges (6 atoms, 648 k-points): 42 s on 4 vCPUs (Intel Xeon)."]}}